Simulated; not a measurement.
{"formula": "Rb2CrMoN4", "space_group": "R3", "property": "band gap", "method": {"name": "HSE06, without phonons or spin–orbit coupling", "program": "dft", "known_error": "In our tests on 44 magnetic insulators of 3d metals, HSE06 missed the measured gap, mostly an edge of absorption, by 0.7 eV on average, and was usually too wide."}, "notes": ["Whether the gap is direct is judged in the zone of the magnetic cell, which is twice as large as the crystal's primitive cell and folds its bands.", "HSE06 can open a false gap in a magnetic chalcogenide, pnictide or intermetallic compound of V, Cr, Fe, Co or Ni that is really a metal, or make a real gap far too wide: in one of our tests three times the measured one.", "The remaining notes are on the crystal's structure and ground state.", "One of its competing phases is an azide, and r²SCAN makes azides too stable beside N₂. So an azide can seem stable though the real one would release energy by giving off N₂.", "r²SCAN can choose the wrong magnetic order, or give one to a crystal that really has none."], "caution": "The crystal's structure or ground state is in some doubt; see the notes after the results.", "structure": {"cell": {"a": 5.817, "c": 14.485}, "sites": [["Rb", "3a", 0, 0, 0], ["Rb", "3a", 0, 0, 0.2559], ["Cr", "3a", 0, 0, 0.5021], ["Mo", "3a", 0, 0, 0.7541], ["N", "3a", 0, 0, 0.6262], ["N", "9b", 0.0056, 0.5754, 0.1286]], "relaxed_in": "r²SCAN", "starting_structure": "a calculated one from the Open Quantum Materials Database"}, "values": {"band_gap_eV": 1.12, "gap_type": "indirect", "least_direct_gap_eV": 1.54}, "ground_state": {"method": "r²SCAN", "program": "dft", "energy_above_hull_meV_per_atom": 26, "band_gap_eV": 0.12, "magnetic_order": "antiferromagnetic"}, "notes_on_the_results": {"notes": ["The remaining notes are on the crystal's structure and ground state.", "The crystal's relaxation began in space group I-4 with 8 atoms in the primitive cell, and didn't keep that symmetry.", "Calculated moments can open a gap as narrow as this crystal's in one that is really a metal, as r²SCAN's do in TaSe₂, though a real gap may also be wider."]}, "run_times": {"this_property": ["HSE06 single point with band energies (16 atoms, 24 k-points, bands at 9 k-points, spin-polarised): 2.5 min on 16 vCPUs (Intel Xeon)."]}}